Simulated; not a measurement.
{"formula": "RhHfTe4", "space_group": "P2/m", "property": "plasma frequency and Fermi velocity", "method": {"name": "r²SCAN+rVV10", "program": "The DFT code and BoltzTraP2 26.3.1", "known_error": "In our tests on 28 metals, its plasma frequencies missed the measured ones by 13% in the median and were mostly too high, most of all in the magnets Fe and FeSn, at 1.7 and 2.6 times the measured."}, "notes": ["BoltzTraP2 interpolated the bands from 900 irreducible k-points. The sums over the Fermi surface are at 300 K, without spin–orbit coupling. The plasma frequency is Drude's, unscreened. All electrons are taken to have one mean free path λ, which isn't calculated. Correlations that make electrons heavier are left out."], "values": {"plasma_frequency_eV": 2.7, "rms_fermi_velocity_1e5_m_per_s": 4.44, "resistivity_times_mean_free_path_1e-16_ohm_m2": 32.0, "lowest_plasma_frequency_eV": 1.06, "highest_plasma_frequency_eV": 3.72, "resistivity_times_mean_free_path_along_best_axis_1e-16_ohm_m2": 18.3, "resistivity_times_mean_free_path_along_worst_axis_1e-16_ohm_m2": 150}, "structure": {"cell": {"a": 6.331, "b": 3.884, "c": 6.848, "beta": 91.83}, "sites": [["Rh", "1a", 0, 0, 0], ["Hf", "1e", 0.5, 0.5, 0], ["Te", "2m", 0.3171, 0, 0.7388], ["Te", "2n", 0.1463, 0.5, 0.2407]], "relaxed_in": "r²SCAN+rVV10", "starting_structure": "a calculated one from the Alexandria database"}, "ground_state": {"method": "r²SCAN+rVV10", "program": "dft", "energy_above_hull_meV_per_atom": 103, "magnetic_order": "none"}, "notes_on_the_results": {"notes": ["The plasma frequency is 3.72 eV along b, 2.61 at 2° from a and 1.06 at 2° from the normal to the ab plane, with a root mean square of 2.70. On their own k-mesh, these sums have 0.40 states per eV and atom at the Fermi level.", "The resistivity times λ is 18.3 × 10⁻¹⁶ Ω m² along b, 30.6 at 2° from a and 150 at 2° from the normal to the ab plane, with a harmonic mean of 32.0."]}, "run_times": {"this_property": ["r²SCAN+rVV10 single point with band energies, 5 runs (6 atoms, 280 k-points): from 7 s (bands at 325 k-points) to 20 s (bands at 320 k-points) on 16 vCPUs, summing to 68 s.", "BoltzTraP2, band interpolation and Boltzmann transport, 3 runs (6 atoms, 3 bands): from 3 s (130 irreducible k-points) to 4 s (900 irreducible k-points) on 4 vCPUs (Intel Xeon), summing to 10 s.", "Together these used 19 vCPU-minutes."]}}